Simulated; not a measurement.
{"formula": "Mn2Pd3Pt4", "space_group": "C2/m", "property": "altermagnetism and spin splitting", "method": {"name": "r²SCAN", "program": "dft", "known_error": "Its classing of a given order agreed with a second analysis for all 137 antiferromagnets in our tests, so it is as sure as the calculated order and structure."}, "notes": ["In the calculated order, spins are opposed in all of the Mn–Mn pairs at 3.86 Å and in none at 3.93 Å. The real crystal's pattern can be another.", "The values leave out spin–orbit coupling.", "The remaining notes are on the crystal's structure and ground state.", "A non-collinear magnetic order, of which none was calculated, may be lower.", "r²SCAN can give a metal moments that are too large, or that the real one lacks, and can choose the wrong order."], "values": {"is_altermagnet": false, "largest_spin_moment_within_a_sphere_μB": 4.1}, "structure": {"cell": {"a": 8.748, "b": 3.931, "c": 8.267, "beta": 108.74}, "sites": [["Mn", "4i", 0.335, 0, 0.7789], ["Pd", "2a", 0, 0, 0], ["Pd", "4i", 0.3325, 0, 0.4474], ["Pt", "4i", 0.0039, 0, 0.6693], ["Pt", "4i", 0.3324, 0, 0.1094]], "relaxed_in": "r²SCAN", "starting_structure": "a calculated one from the Alexandria database"}, "ground_state": {"method": "r²SCAN", "program": "dft", "energy_above_hull_meV_per_atom": 25, "magnetic_order": "antiferromagnetic"}, "notes_on_the_results": {"notes": ["It isn't an altermagnet, since an inversion takes one spin's atoms to the other's, which makes the two spins' bands the same at every k-point. None of the orders that were searched is one."]}}